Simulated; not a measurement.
{"material": "amorphous Si₅₁Al₄₉ oxynitride with 29% N", "family": "silicate glasses and oxynitrides", "design": {"base": "Si", "second": "Al", "second_percent": 49, "third": null, "third_percent": 0, "fourth": null, "fourth_percent": 0, "nitrogen": 29}, "nominal_atomic_percent": {"Al": 19.35, "N": 17.55, "O": 42.97, "Si": 20.14}, "method": "One cell of this glass, which learned potentials quenched from the melt and DFT then relaxed. One cell's values scatter about the glass's. Springs kept the hot anions from pairing. So fast a quench leaves more disorder than a real glass has, and the composition may really crystallise or unmix. VASP then calculated the cells in r²SCAN+rVV10 at one k-point, without spin. A cell counts as relaxed if no force is over 0.15 eV/Å. A learned potential proposes how the ions follow a strain or a field, and directions in which it slides are pinned. That can leave one cell's modulus a fifth too high. The moduli are Voigt's averages, an upper bound. Neighbours are counted within 1.32 times the cation's usual distance to its three nearest anions, and their means are over the cations. The mean bond length averages each kind of bond's median. The formation energy is from the elements' crystals and molecules, whose runs had their own cutoff and k-meshes, with no correction. The electrons' responses are plain r²SCAN's. The spectrum is of independent electrons on a finer mesh, with the empty bands raised by HSE06's shift. Tauc's line is fitted where α is 30,000 to 200,000 per cm, and no gap is given where it ends well below the cells' lowest transitions. The index is at 633 nm, from ε∞ in a finite field, with that spectrum's dispersion.", "check_against_measurements": {"summary": "Against measurements on dense films and bulk glasses of oxides and oxynitrides, this method's mean error, and its root-mean-square error in a change, were: density 1% low and 5% (45 cases); Young's modulus 18% low and 21% (29 cases); index 1% high and 3% (34 cases); dielectric constant κ 3% low and 37% (76 cases); Tauc gap 13% low and 23% (31 cases, and 1 with no value). Over amorphous materials of all sorts, they were 1% high and 2% for 50 bond lengths, and 1% high and 13% for 53 coordination numbers. No formation energy or thermal conductivity was compared.", "properties": {"density": {"bar": "met", "least_change_taken_as_resolved": "12%"}, "Young's modulus": {"bar": "missed, with an error in a change of 21% (23% among films), against a bar of 11% and 64% for predicting no change", "least_change_taken_as_resolved": "26%"}, "refractive index": {"bar": "missed, with an error in a change of 4.1% among films, against a bar of 3.5% and 19% for predicting no change", "least_change_taken_as_resolved": "7%"}, "dielectric constant κ": {"bar": "missed, with an error in a change of 37% (45% among films), against a bar of 15% and 90% for predicting no change", "least_change_taken_as_resolved": "45%"}, "Tauc gap": {"bar": "missed, with an error in a change of 23%, against a bar of 9% and 39% for predicting no change", "least_change_taken_as_resolved": "26%"}, "mean bond length": {"bar": "missed, with an error in a change of 2.7% among films, against a bar of 2% and 22% for predicting no change", "least_change_taken_as_resolved": "4%"}, "mean coordination number": {"bar": "missed, with an error in a change of 13% (15% among films), against a bar of 10% and 69% for predicting no change", "least_change_taken_as_resolved": "17%"}}}, "atoms_in_the_cell": {"Al": 20, "N": 18, "O": 43, "Si": 20}, "density_g_per_cm3": 2.846, "youngs_modulus_gpa": 141.642, "mean_coordination": 4.125, "mean_bond_length_angstrom": 1.75, "formation_energy_ev_per_atom": -2.422, "bulk_modulus_gpa": 92.309, "shear_modulus_gpa": 56.918, "failures": [], "structure_from_the_learned_potential": {"cubic_cell_side_angstrom": 10.617, "positions_angstrom": {"Al": [[8.97, 9.161, 4.213], [6.021, 10.302, 3.029], [8.462, 3.068, 10.139], [1.112, 4.294, 3.086], [3.239, 0.468, 1.614], [6.072, 7.088, 7.153], [0.354, 0.185, 3.485], [2.231, 0.262, 6.388], [6.834, 4.391, 8.208], [9.042, 0.206, 1.528], [2.769, 7.896, 7.332], [0.346, 6.131, 7.147], [2.612, 2.246, 4.255], [8.045, 1.819, 7.179], [4.85, 9.182, 5.781], [2.522, 4.111, 9.444], [2.511, 6.395, 1.164], [2.678, 4.753, 6.049], [5.968, 1.634, 8.918], [5.535, 4.103, 0.218]], "N": [[6.134, 1.729, 7.135], [6.316, 6.813, 5.227], [4.009, 7.361, 1.724], [0.176, 4.247, 6.938], [1.17, 7.697, 0.808], [2.096, 8.34, 8.95], [9.069, 0.29, 3.496], [6.24, 1.333, 4.208], [10.388, 6.863, 8.795], [7.549, 7.816, 8.06], [5.662, 5.298, 7.233], [2.042, 9.029, 6.083], [3.807, 3.524, 10.599], [7.913, 2.831, 3.092], [6.586, 3.191, 9.675], [0.177, 10.381, 1.68], [8.944, 1.911, 8.814], [2.888, 2.086, 2.418]], "O": [[6.477, 9.529, 6.288], [10.6, 3.059, 2.631], [0.237, 5.781, 2.963], [2.77, 0.179, 8.137], [5.594, 5.818, 0.191], [4.655, 9.03, 3.964], [6.154, 4.106, 4.608], [6.3, 8.382, 0.357], [8.766, 1.738, 5.615], [9.061, 6.05, 6.857], [2.384, 7.513, 3.862], [1.856, 3.841, 4.621], [2.519, 9.563, 2.435], [6.524, 6.751, 2.448], [4.036, 2.516, 5.252], [7.168, 9.002, 3.711], [8.455, 10.433, 7.743], [2.679, 3.811, 7.603], [0.246, 10.393, 9.146], [5.279, 3.505, 2.101], [2.116, 6.274, 6.95], [1.094, 3.097, 9.297], [2.106, 5.803, 10.064], [3.961, 5.397, 5.115], [1.194, 1.675, 6.829], [2.331, 10.299, 0.16], [8.786, 4.246, 0.843], [8.54, 10.071, 10.333], [2.548, 4.744, 2.027], [7.99, 3.679, 6.995], [9.228, 4.792, 4.753], [4.507, 7.995, 7.051], [0.198, 9.064, 4.044], [8.746, 7.243, 3.755], [0.285, 6.862, 5.313], [1.665, 0.782, 4.527], [6.017, 0.161, 9.776], [8.024, 5.346, 9.119], [8.979, 8.834, 5.887], [4.836, 0.003, 1.822], [8.988, 1.856, 0.889], [7.252, 10.462, 1.645], [4.145, 0.182, 5.897]], "Si": [[7.032, 7.355, 3.845], [9.146, 3.138, 1.946], [5.502, 5.309, 5.521], [6.264, 3.046, 3.417], [6.873, 9.88, 0.152], [9.327, 0.293, 9.066], [8.118, 1.504, 4.19], [3.515, 3.397, 1.622], [5.188, 1.48, 5.76], [9.24, 4.464, 6.359], [1.119, 7.22, 9.756], [5.609, 7.104, 1.136], [9.892, 6.147, 4.162], [3.517, 8.325, 3.018], [7.868, 9.105, 6.986], [1.119, 3.018, 7.669], [8.726, 6.621, 8.435], [1.868, 10.009, 9.161], [1.282, 8.184, 4.897], [1.323, 9.313, 1.228]]}}, "structure_relaxed_by_dft": {"cubic_cell_side_angstrom": 10.6, "positions_angstrom": {"Al": [[8.956, 9.15, 4.206], [6.017, 10.292, 3.026], [8.466, 3.089, 10.11], [1.121, 4.288, 3.075], [3.235, 0.465, 1.6], [6.061, 7.086, 7.146], [0.361, 0.169, 3.47], [2.22, 0.255, 6.378], [6.815, 4.393, 8.203], [9.028, 0.213, 1.517], [2.77, 7.868, 7.326], [0.346, 6.11, 7.135], [2.604, 2.234, 4.248], [8.029, 1.817, 7.187], [4.84, 9.177, 5.774], [2.522, 4.087, 9.428], [2.518, 6.377, 1.16], [2.681, 4.735, 6.037], [5.9, 1.644, 8.914], [5.527, 4.088, 0.215]], "N": [[6.11, 1.741, 7.138], [6.312, 6.805, 5.227], [4.006, 7.357, 1.717], [0.165, 4.229, 6.926], [1.176, 7.67, 0.811], [2.108, 8.318, 8.945], [9.063, 0.299, 3.497], [6.229, 1.339, 4.206], [10.374, 6.852, 8.782], [7.54, 7.818, 8.047], [5.639, 5.298, 7.23], [2.021, 9.006, 6.093], [3.808, 3.474, 10.571], [7.899, 2.837, 3.079], [6.587, 3.185, 9.659], [0.163, 10.35, 1.671], [8.973, 1.936, 8.794], [2.875, 2.074, 2.412]], "O": [[6.468, 9.532, 6.266], [10.593, 3.049, 2.629], [0.241, 5.774, 2.948], [2.781, 0.188, 8.127], [5.577, 5.802, 0.187], [4.651, 9.019, 3.965], [6.148, 4.108, 4.604], [6.3, 8.363, 0.357], [8.742, 1.767, 5.617], [9.05, 6.04, 6.846], [2.386, 7.498, 3.859], [1.853, 3.835, 4.614], [2.509, 9.552, 2.435], [6.523, 6.734, 2.442], [4.028, 2.522, 5.241], [7.161, 8.995, 3.701], [8.428, 10.453, 7.727], [2.667, 3.786, 7.586], [0.247, 10.349, 9.128], [5.266, 3.5, 2.101], [2.116, 6.246, 6.948], [1.087, 3.079, 9.296], [2.113, 5.779, 10.045], [3.951, 5.396, 5.095], [1.17, 1.65, 6.827], [2.324, 10.279, 0.159], [8.818, 4.258, 0.83], [8.522, 10.07, 10.303], [2.559, 4.735, 2.021], [7.961, 3.681, 6.994], [9.2, 4.781, 4.738], [4.503, 7.995, 7.044], [0.196, 9.032, 4.025], [8.733, 7.234, 3.758], [0.29, 6.837, 5.304], [1.658, 0.771, 4.523], [5.989, 0.165, 9.761], [8.016, 5.339, 9.106], [8.977, 8.842, 5.887], [4.829, 10.578, 1.812], [8.962, 1.863, 0.887], [7.247, 10.447, 1.643], [4.127, 0.187, 5.887]], "Si": [[7.019, 7.345, 3.841], [9.14, 3.142, 1.94], [5.491, 5.307, 5.516], [6.255, 3.042, 3.419], [6.857, 9.869, 0.15], [9.326, 0.314, 9.046], [8.118, 1.516, 4.184], [3.512, 3.377, 1.614], [5.178, 1.483, 5.76], [9.212, 4.449, 6.345], [1.124, 7.199, 9.746], [5.601, 7.089, 1.134], [9.877, 6.131, 4.149], [3.514, 8.316, 3.013], [7.854, 9.111, 6.98], [1.094, 2.998, 7.664], [8.714, 6.619, 8.42], [1.875, 9.986, 9.141], [1.281, 8.165, 4.888], [1.311, 9.289, 1.223]]}}, "run_times": ["melt and quench on the learned potential PET-MAD-S 1.6 (with VASP's single points, to correct its pressure), 6 runs (99 to 101 atoms): 4,730 to 7,321 s each on 4 vCPUs (AMD EPYC).", "r²SCAN+rVV10 relaxation in VASP, 6 runs (99 to 101 atoms): 180 to 434 s each on 16 vCPUs (AMD EPYC, Intel Xeon).", "r²SCAN response to a field in VASP, 4 runs (99 to 101 atoms): 401 to 999 s each on 16 vCPUs (AMD EPYC, Intel Xeon).", "r²SCAN+rVV10 force constants in VASP, 4 runs (99 to 101 atoms): 348 to 660 s each on 16 vCPUs (AMD EPYC, Intel Xeon).", "r²SCAN+rVV10 elastic constants in VASP, 6 runs (99 to 101 atoms): 532 to 988 s each on 16 vCPUs (AMD EPYC, Intel Xeon).", "HSE06 levels in VASP, 4 runs (99 to 101 atoms): 73 to 127 s each on 16 vCPUs (AMD EPYC, Intel Xeon).", "r²SCAN optical spectrum in VASP, 4 runs (99 to 101 atoms): 470 to 694 s each on 16 vCPUs (AMD EPYC)."]}